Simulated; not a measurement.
{"formula": "Na3Mn2O6", "space_group": "C2", "property": "relaxed structure and formation energy", "method": {"name": "r²SCAN+U (U = 1.7 eV on Mn)", "program": "dft", "known_error": "On oxides and halides with a U in our tests, it missed measured formation enthalpies by 0.03 eV per atom and volumes by 1% on average. Its competing phases and elements may have used any of our builds. Put on one zero, their energies agreed within 0.13 meV per atom in nine of ten, but about one magnetic run in fifty ended in another state."}, "notes": ["A learned potential took the relaxation's first steps, and DFT finished it. No distortion of lower symmetry was looked for, except any that an order of spins or orbitals brings, so the crystal may be unstable against one.", "The hull is built from a list of measured and predicted phases of these elements, in the same method. Most of those were relaxed by a learned potential and then loosely by DFT, which in a few left the potential's cell as it was.", "The energies of the metals with a U, and of O₂, F₂ and Cl₂, each have a shift that is fitted to measured formation enthalpies.", "The states at the Fermi level are averaged over about 0.1 eV.", "A label such as Na1 counts that element's sites, in the structure's order.", "The formation energy is relative to bcc Na, Mn's fitted energy and O₂'s fitted energy.", "Our list of phases has no other structure of this formula, so none was compared.", "r²SCAN+U can choose the wrong magnetic order, or give one to a crystal that really has none."], "caution": "Some of these results are doubtful; see the notes after them.", "values": {"formation_energy_eV_per_atom": -1.765, "energy_above_hull_meV_per_atom": 90, "band_gap_eV": 0.0, "states_at_fermi_level_per_eV_per_atom": 0.31, "unenhanced_sommerfeld_coefficient_mJ_per_K2_per_mol_of_atoms": 0.74, "density_g_per_cm3": 3.71, "volume_Å3_per_atom": 11.17, "magnetic_order": "ferromagnetic", "kind_of_order_is_decided_in_this_method": false, "net_moment_μB_per_formula_unit": 5.0, "dimensions_of_bonding": 3, "is_polar": true, "nearest_neighbours_Å": {"Mn–O": 1.9, "Na–O": 2.19}, "neighbours": {"Na1 and Na2": "6 O at 2.27 to 2.56 Å", "Na3": "6 O (2 at 2.19, 2 at 2.22 and 2 at 2.23 Å) [NaO₆ octahedron, angles 80 to 101°]", "Mn1 and Mn2": "6 O at 1.90 to 1.93 Å [MnO₆ octahedron, angles 78 to 100°]", "O1 and O2": "2 Mn at 1.90 to 1.93 Å (101° apart) and 3 Na at 2.19 to 2.40 Å", "O3": "2 Mn at 1.90 and 1.92 Å (100° apart) and 3 Na (1 at 2.22, 1 at 2.50 and 1 at 2.56 Å)"}, "shortest_distances_of_other_pairs_Å": {"Na–Mn": 2.86, "Na–Na": 2.91, "Mn–Mn": 2.93}, "lowest_mixture_of_other_formulas": [{"formula": "Na2MnO3", "space_group": "C2/m", "share_of_atoms": 0.6, "formation_energy_eV_per_atom": -1.938, "structure_is_from": "the Materials Project"}, {"formula": "Na2Mn3O7", "space_group": "P-1", "share_of_atoms": 0.327, "formation_energy_eV_per_atom": -1.953, "structure_is_from": "the Materials Project"}, {"formula": "NaO3", "space_group": "Imm2", "share_of_atoms": 0.073, "formation_energy_eV_per_atom": -0.729, "structure_is_from": "the Materials Project"}], "energy_above_that_mixture_meV_per_atom": 90}, "structure": {"cell": {"a": 5.143, "b": 8.743, "c": 5.767, "beta": 108.64}, "sites": [["Na", "2a", 0, 0, 0], ["Na", "2a", 0, 0.3447, 0], ["Na", "2b", 0, 0.849, 0.5], ["Mn", "2b", 0, 0.1834, 0.5], ["Mn", "2b", 0, 0.5216, 0.5], ["O", "4c", 0.1857, 0.3546, 0.6924], ["O", "4c", 0.2346, 0.1617, 0.3065], ["O", "4c", 0.2409, 0.5419, 0.3066]], "relaxed_in": "r²SCAN+U (U = 1.7 eV on Mn)", "before_relaxation": {"source": "a calculated one from the Open Quantum Materials Database", "space_group": "C2", "cell": {"a": 5.173, "b": 8.811, "c": 5.712, "beta": 108.7}, "sites": [["Na", "2a", 0, 0, 0], ["Na", "2a", 0, 0.3466, 0], ["Na", "2b", 0, 0.848, 0.5], ["Mn", "2b", 0, 0.1836, 0.5], ["Mn", "2b", 0, 0.5215, 0.5], ["O", "4c", 0.1892, 0.3539, 0.6968], ["O", "4c", 0.2348, 0.1622, 0.3014], ["O", "4c", 0.2404, 0.5405, 0.3007]]}}, "notes_on_the_results": {"notes": ["Through their 6 O, Na1 and Na2 each share edges with 5 Na and 4 Mn, and corners with 2 Na (Na–O–Na 160 to 161°) and 4 Mn. Through its 6 O, Na3 shares edges with 4 Na and 6 Mn, and corners with 4 Na (Na–O–Na 160 to 161°). Through its 6 O, each Mn shares edges with 7 Na and 3 Mn, and corners with 4 Na.", "The relaxed crystal is itself among the listed phases, one from OQMD.", "The magnetic order is undecided, since the lowest states are too close to rank with confidence.", "Occupations of the d shells' natural orbitals, out of 1 for each spin, with U = 1.7 eV on Mn: Mn1, majority 0.99, 0.96, 0.93, 0.53, 0.52 and minority 0.33 × 2, 0.14 × 2, 0.12; Mn2, majority 0.99, 0.96, 0.93, 0.53, 0.52 and minority 0.33 × 2, 0.14, 0.13, 0.11.", "The electrons with a U may settle in several states, and this is the lowest that a search found in this cell.", "The crystal comes out as a metal with its U, which suits insulators: a U favours moments, and an order of charges or orbitals that would open a gap can be missed."]}, "run_times": {"relaxation_and_ground_state": ["The learned potential PET-OMat, first guess at the structure, which DFT may not use (11 atoms): 8 s on 4 vCPUs (AMD EPYC).", "r²SCAN+U single point, 20 runs (11 atoms): from 6 s (45 k-points, spin-polarised, light settings) to 25 s (192 k-points, spin-polarised, light settings) on 4 vCPUs, summing to 4.3 min.", "r²SCAN+U single point, 18 runs (spin-polarised): from 7 s (22 atoms, 80 k-points, light settings) to 67 s (44 atoms, 48 k-points, light settings) on 16 vCPUs, summing to 8.0 min.", "r²SCAN+U search for the lowest filling of the orbitals, 2 runs (11 atoms, 3×3×3 k-mesh, spin-polarised, light settings): 8 to 10 s each on 4 vCPUs (AMD EPYC).", "r²SCAN+U relaxation, 2 runs (spin-polarised, 6 steps): 30 s (11 atoms, 294 k-points) and 34 s (22 atoms, 80 k-points) on 16 vCPUs (Intel Xeon).", "r²SCAN+U single point with band energies, 2 runs (11 atoms, 800 k-points, spin-polarised): 23 s (bands at 540 k-points) and 32 s (bands at 47 k-points) on 16 vCPUs.", "Together these used 3.0 vCPU-hours."]}}